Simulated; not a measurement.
{"formula": "Cs3Sb2I9", "space_group": "P-3m1", "property": "relaxed structure and ground state", "method": {"name": "vdW-DF-cx", "program": "VASP 6.6.1", "in_general": "The crystal is relaxed with density functional theory in VASP, a plane-wave PAW code, using vdW-DF-cx, a nonlocal van der Waals functional, with spin. DFT starts from a learned potential's guess (PET-MAD or PET-OMat) where that lies near the starting structure, and from the starting structure too where the guess goes far. A few collinear magnetic orders are tried wherever a moment survives, and the relaxation keeps the starting symmetry unless such an order lowers it. All this is at 0 K, for perfectly ordered crystals, without zero-point energy, spin–orbit coupling or a Hubbard U. VASP gives the energies, forces and stresses, and our own optimiser moves the atoms and the cell, with the stress corrected for the finite cutoff.", "caveats": ["Spin–orbit coupling, which is left out, may narrow this gap. In our tests on 207 iodides, pooled over methods from PBE and r²SCAN to hybrids and G₀W₀, it took 0.2 eV off the gap in the median, and up to 0.5."]}, "structure": {"cell": {"a": 8.36, "c": 10.329}, "sites": [["Cs", "1a", 0, 0, 0], ["Cs", "2d", "1/3", "2/3", 0.3298], ["Sb", "2d", "1/3", "2/3", 0.8104], ["I", "3e", 0.5, 0, 0], ["I", "6i", 0.1643, 0.8357, 0.6607]], "relaxed_in": "vdW-DF-cx", "starting_structure": "a measured one from the Crystallography Open Database", "before_relaxation": {"space_group": "P-3m1", "cell": {"a": 8.435, "c": 10.39}, "sites": [["Cs", "1a", 0, 0, 0], ["Cs", "2d", "1/3", "2/3", 0.3257], ["Sb", "2d", "1/3", "2/3", 0.8096], ["I", "3e", 0.5, 0, 0], ["I", "6i", 0.1677, 0.8323, 0.6608]]}}, "values": {"volume_Å3_per_atom": 44.65, "density_g_per_cm3": 4.74, "formation_energy_eV_per_atom": -0.922, "band_gap_eV": 1.33, "least_direct_gap_eV": 1.38, "magnetic_order": "none"}, "measured": ["Measured at an unlisted temperature: a = 8.435 Å and c = 10.390 Å (Zhurnal Strukturnoi Khimii 40, 705, 1999; COD 1520793). The relaxed volume is 2.4% smaller. In the measured cell, the relaxed fractional coordinates put every atom within 0.05 Å of its measured place."], "notes_on_the_results": {"notes": ["Relaxed Cs₃Sb₂I₉: space group P-3m1, 14 atoms in the primitive cell, 44.65 Å³ per atom, 4.74 g/cm³", "Neighbours: Cs1 has 12 I (6 at 4.18 and 6 at 4.24 Å) [CsI₁₂ cuboctahedron]. Cs2 has 12 I (3 at 4.17, 6 at 4.18 and 3 at 4.20 Å) [CsI₁₂ cuboctahedron]. Sb has 6 I (3 at 2.89 and 3 at 3.11 Å) [SbI₆ octahedron, angles 85 to 94°]. I1 has 2 Sb at 3.11 Å (180° apart) and 4 Cs (2 at 4.17 and 2 at 4.18 Å). I2 has 1 Sb at 2.89 Å and 4 Cs (2 at 4.18, 1 at 4.20 and 1 at 4.24 Å).", "Formation energy: −0.922 eV per atom, from bcc Cs (space group Im-3m), rhombohedral Sb (space group R-3m) and solid I₂ (space group Cmce).", "Magnetism: no moments survive from a start with parallel spins.", "Band gap (vdW-DF-cx): 1.33 eV, indirect, from a point near k = (0.15, 0.1, 0.01) to Γ. At their nearest, the two edges' k-points lie 0.19 Å⁻¹ apart. The least direct gap is 1.38 eV, at Γ. Spin–orbit coupling, which is left out, may narrow this gap. In our tests on 207 iodides, pooled over methods from PBE and r²SCAN to hybrids and G₀W₀, it took 0.2 eV off the gap in the median, and up to 0.5. Here k is in the reciprocal axes of the conventional cell."]}, "run_times": {"this_calculation": ["VASP, vdW-DF-cx single point (14 atoms, 9 k-points, spin-polarised, light settings): 1.7 min on 16 vCPUs (AMD EPYC).", "The learned potential PET-OMat, finite-difference Hessian to precondition DFT's relaxation, 2 runs (14 atoms): 10 s each on 4 vCPUs (AMD EPYC).", "VASP, vdW-DF-cx relaxation, 2 runs (14 atoms): 4.3 min (36 k-points, 3 steps) and 5.1 min (9 k-points, 4 steps) on 16 vCPUs (AMD EPYC).", "VASP, vdW-DF-cx single point with band energies (14 atoms, 18 k-points, bands at 80 k-points): 6.1 min on 16 vCPUs (AMD EPYC).", "Together these used 4.6 vCPU-hours."]}}